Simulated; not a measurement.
{"material": "amorphous AlTaO₄ on 4H-SiC", "family": "amorphous insulators on GaN and silicon carbide", "design": {"channel": "4H-SiC", "host": "Al", "guest": "Ta", "share": 0.5, "nitrogen": 0}, "what": "one cell of amorphous AlTaO₄", "formula": "Al18Ta18O72", "method": "Quenched from the melt with the learned potential PET-MAD, which also gave the vibrations, and relaxed with its cell in r²SCAN (our DFT code). The gap with vibrations is from one snapshot, so its difference from the gap at rest is noisy. A gap is at Γ. It passes over one filled level for every 20 anions, and up to as many empty ones that are spread over fewer than ten atoms. The optical permittivity is from r²SCAN in VASP.", "check_against_measurements": {"summary": "Barriers for holes were compared with 18 photoemission values from three groups, mostly of simple oxides on GaN. A change of insulator within one group's values was 0.63 eV off, against 1.03 eV for predicting no change, but among the metal oxides alone it was hardly better than predicting no change. Barriers for electrons failed the same check (1.6 eV off, no better than no change), and oxynitrides, the interface's own dipole and the other properties are unchecked.", "properties": {"barrier for holes": {"bar": "missed, with an error in a change of 0.63 eV, where 0.5 was allowed and predicting no change gives 1.03", "least_change_taken_as_resolved": "0.65 eV"}}, "failed": {"barrier for electrons": "an error in a change of 1.63 eV, against a bar of 0.50 and 1.60 for predicting no change"}}, "known_limit": "Against 12 measured cases on GaN and SiC, ten of this method's conduction edges were within about 0.8 eV, as often high as low. MgO's was about 3 eV too low, and that of an oxide of Al and Ti 1.5 eV too high. So a change in the barrier for electrons between insulators was no better than predicting none.", "caveats": ["By our own rule, a cell is partly crystallised if its cations' strongest Bragg peak is over half a perfect crystal's. Glassy ones have 0.15 to 0.4 of it, and some lie between.", "The hybrid's gaps of these glasses can miss those of real films by about 2 eV either way. Silica's is 9.9 eV against a measured 8.9 (Afanas'ev and Stesmans, 2000), and MgO's barriers on GaN are 2.3 eV for holes and 0.1 for electrons, against a measured 1.2 and 2.8 (Supardan and colleagues, 2019)."], "quench_ps": 14.1, "partly_crystallised": false, "density_g_cm3": 5.357, "optical_permittivity_zz": 3.327, "gap_ev": {"r2scan": 4.18, "hse06": 5.302, "dielectric_dependent_pbe0": 6.562, "dielectric_dependent_pbe0_with_vibrations": 6.392}, "cations": {"Al": {"anions_around": 4.5, "median_bond_angstrom": 1.803}, "Ta": {"anions_around": 5.778, "median_bond_angstrom": 1.987}}, "largest_force_left_ev_angstrom": 0.031, "structure_from_learned_potential": {"lattice_angstrom": [[11.516, 0.0, 0.0], [0.0, 11.516, 0.0], [0.0, 0.0, 11.516]], "sites_fractional": [["O", 0.1607, 0.4104, 0.6512], ["Al", 0.3153, 0.1116, 0.3319], ["O", 0.9389, 0.7158, 0.9329], ["O", 0.9728, 0.2973, 0.7113], ["Ta", 0.4337, 0.4673, 0.8978], ["Al", 0.357, 0.6549, 0.7383], ["O", 0.0786, 0.8529, 0.2341], ["O", 0.969, 0.0907, 0.8413], ["Al", 0.9708, 0.494, 0.4074], ["O", 0.7767, 0.8771, 0.599], ["O", 0.0439, 0.6519, 0.1734], ["O", 0.1467, 0.6675, 0.9829], ["Ta", 0.2795, 0.003, 0.0593], ["O", 0.091, 0.0052, 0.05], ["O", 0.0475, 0.6254, 0.405], ["O", 0.143, 0.0054, 0.6577], ["Al", 0.1639, 0.7469, 0.1324], ["Al", 0.7578, 0.1591, 0.1316], ["O", 0.5821, 0.8288, 0.7716], ["O", 0.4227, 0.132, 0.7588], ["O", 0.8906, 0.0669, 0.1903], ["O", 0.0459, 0.0364, 0.3901], ["O", 0.6664, 0.6703, 0.4549], ["O", 0.3218, 0.5068, 0.7698], ["O", 0.5935, 0.2366, 0.137], ["Al", 0.2271, 0.3763, 0.7909], ["Ta", 0.721, 0.4985, 0.8631], ["O", 0.5241, 0.4832, 0.0429], ["O", 0.8661, 0.4675, 0.8015], ["O", 0.9215, 0.4858, 0.5527], ["O", 0.8129, 0.7747, 0.3284], ["O", 0.7632, 0.6504, 0.1285], ["O", 0.1873, 0.2168, 0.7901], ["Ta", 0.4023, 0.072, 0.6124], ["Ta", 0.832, 0.4505, 0.166], ["Ta", 0.0418, 0.0282, 0.2179], ["O", 0.7896, 0.9945, 0.382], ["O", 0.9881, 0.8331, 0.4533], ["O", 0.3533, 0.3252, 0.8735], ["O", 0.8607, 0.9272, 0.9286], ["Ta", 0.2374, 0.3391, 0.5146], ["O", 0.123, 0.434, 0.889], ["Al", 0.5706, 0.7406, 0.9031], ["O", 0.243, 0.2498, 0.3542], ["O", 0.3266, 0.458, 0.4513], ["O", 0.4579, 0.1227, 0.3067], ["O", 0.7031, 0.6575, 0.9054], ["O", 0.0454, 0.6137, 0.7411], ["Ta", 0.9913, 0.4696, 0.6939], ["Al", 0.5478, 0.8566, 0.1136], ["O", 0.773, 0.1616, 0.985], ["Ta", 0.8902, 0.9521, 0.4963], ["Ta", 0.8126, 0.7735, 0.0091], ["Al", 0.0885, 0.718, 0.8453], ["O", 0.4827, 0.7213, 0.0666], ["O", 0.5544, 0.4593, 0.4829], ["Ta", 0.5895, 0.5888, 0.571], ["Ta", 0.1161, 0.5118, 0.0299], ["O", 0.2621, 0.8427, 0.0666], ["Al", 0.1446, 0.0521, 0.5092], ["O", 0.5075, 0.6185, 0.2921], ["O", 0.3504, 0.9334, 0.6694], ["Ta", 0.6519, 0.9392, 0.6805], ["Ta", 0.4097, 0.5924, 0.144], ["O", 0.6703, 0.0328, 0.1811], ["O", 0.5795, 0.4164, 0.8342], ["O", 0.3523, 0.2373, 0.5698], ["Ta", 0.6899, 0.6547, 0.2841], ["Al", 0.4533, 0.484, 0.3714], ["O", 0.435, 0.4262, 0.2313], ["O", 0.2909, 0.0414, 0.4674], ["Al", 0.8154, 0.0683, 0.8843], ["O", 0.4533, 0.9787, 0.1089], ["O", 0.4663, 0.6388, 0.8521], ["O", 0.2765, 0.6576, 0.1991], ["Ta", 0.0472, 0.158, 0.7053], ["Al", 0.5307, 0.1027, 0.1804], ["O", 0.5559, 0.0217, 0.576], ["Al", 0.2236, 0.9087, 0.761], ["Al", 0.0117, 0.9649, 0.9237], ["Al", 0.319, 0.1627, 0.8688], ["O", 0.8081, 0.2958, 0.1839], ["O", 0.3171, 0.5215, 0.0167], ["O", 0.243, 0.7495, 0.768], ["O", 0.9352, 0.0707, 0.5995], ["Al", 0.7562, 0.9176, 0.2494], ["O", 0.6702, 0.476, 0.2338], ["O", 0.0976, 0.394, 0.4273], ["Ta", 0.9762, 0.7285, 0.3081], ["O", 0.1235, 0.1985, 0.5533], ["O", 0.9677, 0.4052, 0.275], ["O", 0.684, 0.5599, 0.6944], ["O", 0.7492, 0.4422, 0.0119], ["Al", 0.5671, 0.3841, 0.1565], ["O", 0.7185, 0.0503, 0.7689], ["O", 0.6452, 0.8462, 0.9939], ["O", 0.6291, 0.8155, 0.2376], ["O", 0.2322, 0.042, 0.2208], ["O", 0.0715, 0.1958, 0.1958], ["O", 0.849, 0.5665, 0.3134], ["O", 0.3349, 0.1555, 0.0216], ["Ta", 0.1168, 0.3279, 0.2686], ["O", 0.0853, 0.8704, 0.8355], ["O", 0.4492, 0.6569, 0.6152], ["O", 0.8561, 0.8555, 0.1409], ["O", 0.9631, 0.4736, 0.0578], ["O", 0.2663, 0.0053, 0.8832], ["O", 0.1808, 0.4217, 0.1562]]}, "structure_after_r2scan": {"lattice_angstrom": [[11.518, 0.069, 0.067], [0.069, 11.484, -0.077], [0.067, -0.077, 11.47]], "sites_fractional": [["O", 0.1594, 0.4095, 0.6529], ["Al", 0.3145, 0.1116, 0.329], ["O", 0.9407, 0.7155, 0.9337], ["O", 0.9704, 0.2988, 0.7113], ["Ta", 0.4336, 0.4648, 0.8975], ["Al", 0.3584, 0.6524, 0.7386], ["O", 0.0785, 0.8526, 0.2303], ["O", 0.9675, 0.0902, 0.8409], ["Al", 0.9701, 0.495, 0.4091], ["O", 0.7792, 0.8768, 0.6005], ["O", 0.0488, 0.6506, 0.169], ["O", 0.1503, 0.6708, 0.9808], ["Ta", 0.2791, 0.0032, 0.0553], ["O", 0.0919, 0.0044, 0.0482], ["O", 0.0472, 0.6254, 0.401], ["O", 0.1403, 0.0034, 0.6547], ["Al", 0.167, 0.7505, 0.1301], ["Al", 0.7575, 0.1609, 0.1333], ["O", 0.5833, 0.8233, 0.7723], ["O", 0.4218, 0.1284, 0.7542], ["O", 0.8909, 0.0703, 0.1906], ["O", 0.0449, 0.0381, 0.3888], ["O", 0.6694, 0.6689, 0.4579], ["O", 0.3223, 0.505, 0.7693], ["O", 0.593, 0.2379, 0.1359], ["Al", 0.2256, 0.3775, 0.7927], ["Ta", 0.7197, 0.4932, 0.8663], ["O", 0.5255, 0.4853, 0.0417], ["O", 0.868, 0.4706, 0.8067], ["O", 0.9195, 0.4879, 0.5545], ["O", 0.8113, 0.7774, 0.3306], ["O", 0.7643, 0.6515, 0.1296], ["O", 0.1852, 0.2173, 0.7909], ["Ta", 0.4028, 0.0679, 0.6065], ["Ta", 0.8318, 0.4498, 0.1688], ["Ta", 0.0411, 0.0298, 0.2176], ["O", 0.7888, 0.9986, 0.3839], ["O", 0.9896, 0.8354, 0.4493], ["O", 0.3511, 0.3238, 0.8728], ["O", 0.8599, 0.928, 0.9302], ["Ta", 0.2384, 0.3384, 0.5138], ["O", 0.1215, 0.4391, 0.891], ["Al", 0.5711, 0.7371, 0.9044], ["O", 0.2426, 0.2503, 0.353], ["O", 0.328, 0.4574, 0.4532], ["O", 0.4572, 0.1242, 0.3055], ["O", 0.7037, 0.6532, 0.9071], ["O", 0.0458, 0.6158, 0.7386], ["Ta", 0.9914, 0.4713, 0.6944], ["Al", 0.5472, 0.8563, 0.1144], ["O", 0.7755, 0.1651, 0.9866], ["Ta", 0.8888, 0.9536, 0.4966], ["Ta", 0.8127, 0.7731, 0.0107], ["Al", 0.0914, 0.7182, 0.844], ["O", 0.4861, 0.72, 0.0673], ["O", 0.5576, 0.4565, 0.4807], ["Ta", 0.5923, 0.5844, 0.5724], ["Ta", 0.1144, 0.5173, 0.0351], ["O", 0.2683, 0.8426, 0.0627], ["Al", 0.1443, 0.0506, 0.5071], ["O", 0.5049, 0.6228, 0.2977], ["O", 0.3483, 0.9311, 0.6634], ["Ta", 0.6511, 0.9362, 0.6828], ["Ta", 0.4107, 0.5932, 0.1465], ["O", 0.6712, 0.0347, 0.1818], ["O", 0.5794, 0.4087, 0.8362], ["O", 0.3524, 0.2352, 0.5678], ["Ta", 0.6874, 0.6579, 0.2872], ["Al", 0.4546, 0.4862, 0.3733], ["O", 0.4374, 0.4297, 0.2313], ["O", 0.2904, 0.0393, 0.4629], ["Al", 0.8135, 0.0687, 0.8845], ["O", 0.4545, 0.98, 0.1075], ["O", 0.4661, 0.6358, 0.8525], ["O", 0.2776, 0.6631, 0.201], ["Ta", 0.0462, 0.1591, 0.7053], ["Al", 0.5306, 0.1045, 0.1778], ["O", 0.5573, 0.0151, 0.5736], ["Al", 0.2218, 0.9074, 0.7567], ["Al", 0.0099, 0.9654, 0.9232], ["Al", 0.318, 0.1617, 0.8657], ["O", 0.8038, 0.2966, 0.1912], ["O", 0.3179, 0.5219, 0.0197], ["O", 0.2436, 0.7486, 0.7662], ["O", 0.9323, 0.0733, 0.5994], ["Al", 0.7547, 0.919, 0.2519], ["O", 0.6687, 0.4813, 0.236], ["O", 0.0985, 0.3958, 0.4282], ["Ta", 0.9751, 0.7289, 0.3066], ["O", 0.1236, 0.1979, 0.5533], ["O", 0.9654, 0.4034, 0.2789], ["O", 0.6825, 0.5498, 0.6968], ["O", 0.7479, 0.4388, 0.0163], ["Al", 0.5706, 0.387, 0.1541], ["O", 0.7135, 0.0489, 0.7728], ["O", 0.646, 0.8449, 0.9945], ["O", 0.627, 0.8179, 0.24], ["O", 0.2314, 0.0419, 0.2186], ["O", 0.0719, 0.1963, 0.1937], ["O", 0.85, 0.5699, 0.3131], ["O", 0.338, 0.1536, 0.0186], ["Ta", 0.1159, 0.3289, 0.2677], ["O", 0.0835, 0.8704, 0.8326], ["O", 0.4504, 0.6526, 0.6142], ["O", 0.8566, 0.8566, 0.1429], ["O", 0.9628, 0.4713, 0.0616], ["O", 0.2651, 0.0048, 0.879], ["O", 0.1809, 0.4231, 0.1569]]}, "run_times": ["r²SCAN and HSE06 on the channel's crystal in our DFT code (8 atoms): 8 s on 16 vCPUs (Intel Xeon).", "melt, quench and vibrations of the glass with PET-MAD, 6 runs (108 atoms): 1,697 to 1,790 s each on 4 vCPUs (AMD EPYC).", "r²SCAN relaxation of the glass in our DFT code, 6 runs (108 atoms): 125 to 575 s each on 16 vCPUs (AMD EPYC).", "levels of the glass in our DFT code, once with HSE06 and twice with dielectric-dependent PBE0, 6 runs (108 atoms): 189 to 618 s each on 16 vCPUs (AMD EPYC, Intel Xeon).", "melt and quench of the insulator on the channel with PET-MAD, 10 runs (282 atoms): 605 to 2,704 s each on 16 vCPUs (AMD EPYC, Intel Xeon).", "r²SCAN relaxation of the stack in our DFT code, 10 runs (378 atoms): 206 to 705 s each on 16 vCPUs (AMD EPYC, Intel Xeon)."]}